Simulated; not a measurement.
{"material": "amorphous Zn₀.₆Ti₀.₄O₁.₄ on Si", "family": "amorphous insulators on silicon, germanium and other cubic channels", "design": {"channel": "Si", "host": "Zn", "guest": "Ti", "share": 0.4, "nitrogen": 0}, "what": "one periodic stack of amorphous Zn₀.₆Ti₀.₄O₁.₄ and Si(001), with two interfaces", "formula": "Ti22Zn33O93Si88", "method": "A stack is periodic, with two abrupt interfaces on Si(001), and has no native oxide, interlayer, hydrogen or fixed charge. The insulator has just enough extra anions to take the electrons of the faces' cut bonds. The insulator was melted and quenched between the faces by the learned potential PET-MAD, with every mass set to 25 u, under restraints that keep the channel whole, its back bonds free of anions, the anions apart and the film unpolarised. Then r²SCAN relaxed it for up to about eight steps at one k-point, with the channel's inner planes held, and lined up the two sides by the potentials at their atoms. The insulator's edges are medians over 6 cells of the glass alone, which PET-MAD quenched and r²SCAN relaxed. They are from PBE0 with 1/ε∞ of exact exchange, in one snapshot of PET-MAD's zero-point and 300 K vibrations. The channel's edges are HSE06's at r²SCAN's lattice, with the valence edge raised as spin–orbit coupling raises r²SCAN's. The code is our DFT code, but for the channel's lattice and spin–orbit shift and the glass's ε∞, which are VASP's.", "check_against_measurements": {"summary": "This method failed its check, against internal photoemission from one group on 12 channels and photoemission from seven groups on silicon. Between channels, a change in the insulator's conduction edge over the channel's valence edge was 0.68 eV off (root mean square), where 0.5 was allowed and predicting no change gives 0.70. A change of insulator was 0.69 eV off for electrons, against 0.64, and 0.87 for holes, against 0.92. Without silica, both were about twice as far off as predicting no change. Against internal photoemission, the conduction edges of insulators other than silica lay 0.5 eV too low on silicon, on average, and 0.5 eV too high on germanium. Barriers for holes were 0.7 eV too high on average, and Al₂O₃'s and HfO₂'s on silicon 0.9 to 2.3 eV too high. Nine of the alloy channels weren't compared, SiGe among them. The channel's gap, which the barrier for electrons subtracts, is unchecked, as are the density, the permittivity and the bonds.", "properties": {}}, "caveats": ["The potential feels no long-range field, and it sets where the ions near the interface end up, and so the interface's dipole. Melting eight pairs again in r²SCAN moved their mean barriers by up to 0.7 eV, and the standard errors leave that out.", "A stack has a gap if r²SCAN gives it over 0.3 eV at its one k-point. The others are averaged in, and the mean is unsound if they are the majority.", "By our own rule, a cell is partly crystallised if its cations' strongest Bragg peak is over half a perfect crystal's. Glassy ones have 0.15 to 0.4 of it, and some lie between.", "The hybrid's gaps of these glasses can miss those of real films by about 2 eV either way. Silica's is 9.9 eV against a measured 8.9 (Afanas'ev and Stesmans, 2000)."], "this_stack": {"electron_barrier_ev": 0.236, "hole_barrier_ev": 3.448, "r2scan_gap_at_one_k_point_ev": 0.68}, "mean_of_all_stacks": {"electron_barrier_ev": 0.514, "hole_barrier_ev": 3.17, "percent_with_a_gap": 100.0}, "partly_crystallised": false, "strongest_bragg_peak_of_the_cations": 0.205, "mean_atom_of_the_channel_faces": {"bonds_to_insulator_anions": 2.0, "bonds_to_insulator_cations": 0.0, "bonds_along_the_face": 0.0, "share_with_under_four_bonds": 0.0}, "largest_force_left_ev_angstrom": 0.086, "quench_ps": 15.6, "structure_from_learned_potential": {"lattice_angstrom": [[10.88, 0.0, 0.0], [0.0, 10.88, 0.0], [0.0, 0.0, 32.101]], "sites_fractional": [["Si", 0.9728, 0.9718, 0.4296], ["Si", 0.2752, 0.2603, 0.4258], ["Si", 0.9742, 0.4755, 0.4181], ["Si", 0.2611, 0.7708, 0.4254], ["Si", 0.4687, 0.9824, 0.4244], ["Si", 0.7682, 0.2705, 0.4243], ["Si", 0.4853, 0.468, 0.4281], ["Si", 0.7716, 0.7589, 0.4222], ["Si", 0.1273, 0.3655, 0.383], ["Si", 0.375, 0.1249, 0.38], ["Si", 0.1167, 0.8731, 0.3832], ["Si", 0.376, 0.6206, 0.3871], ["Si", 0.6247, 0.3725, 0.3816], ["Si", 0.8721, 0.1181, 0.3848], ["Si", 0.622, 0.8739, 0.3849], ["Si", 0.8732, 0.6223, 0.3774], ["Si", 0.9989, 0.2427, 0.3405], ["Si", 0.2445, 0.9987, 0.3399], ["Si", 0.0008, 0.7496, 0.3381], ["Si", 0.25, 0.4996, 0.3414], ["Si", 0.5011, 0.2489, 0.3386], ["Si", 0.7459, 0.9987, 0.3407], ["Si", 0.499, 0.7459, 0.3415], ["Si", 0.7442, 0.4983, 0.3379], ["Si", 0.125, 0.125, 0.2966], ["Si", 0.375, 0.375, 0.2966], ["Si", 0.125, 0.625, 0.2966], ["Si", 0.375, 0.875, 0.2966], ["Si", 0.625, 0.125, 0.2966], ["Si", 0.875, 0.375, 0.2966], ["Si", 0.625, 0.625, 0.2966], ["Si", 0.875, 0.875, 0.2966], ["Si", 0.0, 0.0, 0.2542], ["Si", 0.25, 0.25, 0.2542], ["Si", 0.0, 0.5, 0.2542], ["Si", 0.25, 0.75, 0.2542], ["Si", 0.5, 0.0, 0.2542], ["Si", 0.75, 0.25, 0.2542], ["Si", 0.5, 0.5, 0.2542], ["Si", 0.75, 0.75, 0.2542], ["Si", 0.125, 0.375, 0.2118], ["Si", 0.375, 0.125, 0.2118], ["Si", 0.125, 0.875, 0.2118], ["Si", 0.375, 0.625, 0.2118], ["Si", 0.625, 0.375, 0.2118], ["Si", 0.875, 0.125, 0.2118], ["Si", 0.625, 0.875, 0.2118], ["Si", 0.875, 0.625, 0.2118], ["Si", 0.0, 0.25, 0.1695], ["Si", 0.25, 0.0, 0.1695], ["Si", 0.0, 0.75, 0.1695], ["Si", 0.25, 0.5, 0.1695], ["Si", 0.5, 0.25, 0.1695], ["Si", 0.75, 0.0, 0.1695], ["Si", 0.5, 0.75, 0.1695], ["Si", 0.75, 0.5, 0.1695], ["Si", 0.125, 0.125, 0.1271], ["Si", 0.375, 0.375, 0.1271], ["Si", 0.125, 0.625, 0.1271], ["Si", 0.375, 0.875, 0.1271], ["Si", 0.625, 0.125, 0.1271], ["Si", 0.875, 0.375, 0.1271], ["Si", 0.625, 0.625, 0.1271], ["Si", 0.875, 0.875, 0.1271], ["Si", 0.993, 0.0096, 0.0865], ["Si", 0.2497, 0.2521, 0.0843], ["Si", 0.9995, 0.499, 0.0847], ["Si", 0.2541, 0.7491, 0.0845], ["Si", 0.5012, 0.0011, 0.0816], ["Si", 0.7475, 0.2521, 0.083], ["Si", 0.4952, 0.5063, 0.0831], ["Si", 0.7433, 0.7549, 0.0846], ["Si", 0.1259, 0.3791, 0.0413], ["Si", 0.3754, 0.1303, 0.0402], ["Si", 0.128, 0.8863, 0.0496], ["Si", 0.3729, 0.6326, 0.0363], ["Si", 0.624, 0.3827, 0.0417], ["Si", 0.8743, 0.1303, 0.0397], ["Si", 0.6288, 0.8799, 0.0366], ["Si", 0.8664, 0.6219, 0.0458], ["Si", 0.0199, 0.2391, 0.9982], ["Si", 0.2218, 0.0233, 0.0027], ["Si", 0.99, 0.7661, 0.0144], ["Si", 0.2623, 0.4843, 0.9953], ["Si", 0.4787, 0.282, 0.9998], ["Si", 0.7898, 0.9749, 0.9949], ["Si", 0.5255, 0.7344, 0.9929], ["Si", 0.731, 0.5229, 0.9978], ["Zn", 0.5585, 0.4007, 0.5299], ["O", 0.1368, 0.0802, 0.8011], ["O", 0.8968, 0.8654, 0.9924], ["Zn", 0.564, 0.7209, 0.8895], ["Zn", 0.8379, 0.7884, 0.5102], ["Zn", 0.392, 0.2109, 0.767], ["O", 0.4703, 0.8272, 0.7302], ["Zn", 0.9303, 0.9634, 0.92], ["Ti", 0.4623, 0.2567, 0.9033], ["O", 0.5511, 0.9488, 0.6556], ["Zn", 0.7064, 0.8776, 0.5846], ["Ti", 0.7951, 0.8634, 0.7439], ["O", 0.9259, 0.6389, 0.8261], ["O", 0.5604, 0.5578, 0.7963], ["Zn", 0.7949, 0.6669, 0.6561], ["O", 0.0761, 0.8831, 0.662], ["Zn", 0.2688, 0.781, 0.6216], ["O", 0.9097, 0.2056, 0.7787], ["Ti", 0.2448, 0.9542, 0.7982], ["O", 0.0112, 0.555, 0.8978], ["Zn", 0.1984, 0.0748, 0.9089], ["O", 0.1625, 0.6866, 0.5834], ["Ti", 0.9909, 0.4656, 0.8481], ["Zn", 0.0306, 0.2579, 0.5897], ["O", 0.443, 0.1489, 0.6143], ["Ti", 0.1062, 0.6223, 0.4994], ["Ti", 0.5252, 0.9692, 0.7082], ["O", 0.103, 0.3377, 0.8643], ["O", 0.6666, 0.2861, 0.56], ["O", 0.3582, 0.7869, 0.803], ["O", 0.7753, 0.4649, 0.7797], ["Zn", 0.0322, 0.7351, 0.6914], ["Zn", 0.4003, 0.2419, 0.6624], ["O", 0.4193, 0.1173, 0.7111], ["O", 0.6336, 0.0366, 0.5861], ["Ti", 0.6151, 0.1958, 0.6054], ["O", 0.414, 0.3021, 0.5276], ["O", 0.0493, 0.4153, 0.6141], ["Ti", 0.539, 0.6592, 0.603], ["Zn", 0.1914, 0.4935, 0.7706], ["O", 0.1453, 0.8283, 0.8252], ["O", 0.9074, 0.0295, 0.7125], ["O", 0.6277, 0.6274, 0.9848], ["O", 0.7669, 0.4883, 0.66], ["O", 0.6867, 0.7278, 0.6159], ["O", 0.1438, 0.1323, 0.6897], ["Ti", 0.2701, 0.3672, 0.5459], ["O", 0.4416, 0.789, 0.5931], ["O", 0.1937, 0.4878, 0.5165], ["Zn", 0.9427, 0.4563, 0.6592], ["O", 0.3784, 0.3655, 0.4373], ["O", 0.0199, 0.0251, 0.4729], ["O", 0.0271, 0.5512, 0.4572], ["O", 0.4608, 0.7374, 0.4877], ["Zn", 0.7433, 0.6177, 0.8114], ["O", 0.5418, 0.3433, 0.6356], ["Zn", 0.9233, 0.0356, 0.5688], ["Ti", 0.6107, 0.4211, 0.7634], ["O", 0.9336, 0.8754, 0.78], ["Ti", 0.0974, 0.6678, 0.927], ["O", 0.9828, 0.7939, 0.9108], ["Zn", 0.7642, 0.1365, 0.7072], ["Zn", 0.3056, 0.7504, 0.7416], ["O", 0.2116, 0.5121, 0.9476], ["O", 0.1998, 0.7316, 0.4697], ["O", 0.1789, 0.5867, 0.8239], ["O", 0.9869, 0.3661, 0.7086], ["O", 0.2399, 0.311, 0.7663], ["O", 0.5505, 0.4987, 0.4733], ["Ti", 0.4678, 0.9966, 0.8489], ["O", 0.0301, 0.0814, 0.8938], ["O", 0.0871, 0.6818, 0.7465], ["O", 0.8762, 0.3729, 0.4356], ["O", 0.3973, 0.0476, 0.7981], ["O", 0.7061, 0.7648, 0.7774], ["O", 0.2418, 0.1913, 0.4697], ["Zn", 0.3896, 0.1345, 0.507], ["O", 0.5125, 0.3254, 0.7946], ["O", 0.528, 0.1305, 0.8754], ["O", 0.4913, 0.7757, 0.9442], ["O", 0.5348, 0.2409, 0.9549], ["O", 0.1186, 0.1261, 0.9899], ["O", 0.7284, 0.6843, 0.4637], ["Ti", 0.2798, 0.698, 0.8453], ["O", 0.1694, 0.2359, 0.5516], ["O", 0.304, 0.2161, 0.9178], ["O", 0.2956, 0.3712, 0.681], ["O", 0.3552, 0.8859, 0.4314], ["Ti", 0.4823, 0.4604, 0.8434], ["O", 0.2272, 0.9145, 0.7435], ["O", 0.7802, 0.0099, 0.9464], ["O", 0.4803, 0.5933, 0.6501], ["O", 0.7117, 0.6286, 0.8746], ["Zn", 0.089, 0.1587, 0.5018], ["O", 0.9755, 0.1119, 0.6205], ["Zn", 0.1374, 0.2554, 0.8125], ["O", 0.2534, 0.9663, 0.9572], ["O", 0.9721, 0.6836, 0.5272], ["Ti", 0.1657, 0.5454, 0.6155], ["O", 0.5593, 0.859, 0.8494], ["Zn", 0.9842, 0.0498, 0.7707], ["Zn", 0.5031, 0.8967, 0.5132], ["Ti", 0.3726, 0.5195, 0.6876], ["Ti", 0.5895, 0.6592, 0.5009], ["O", 0.9351, 0.1857, 0.5395], ["Ti", 0.4448, 0.9802, 0.6043], ["Zn", 0.5321, 0.7646, 0.7889], ["O", 0.5362, 0.4437, 0.7121], ["Zn", 0.2694, 0.0077, 0.6931], ["Zn", 0.2232, 0.3782, 0.9075], ["O", 0.8825, 0.8731, 0.5692], ["O", 0.2348, 0.7308, 0.9011], ["Zn", 0.9667, 0.2451, 0.8995], ["Zn", 0.3437, 0.8529, 0.9258], ["O", 0.0787, 0.6911, 0.9822], ["O", 0.0239, 0.4251, 0.7903], ["O", 0.7208, 0.2105, 0.6522], ["O", 0.5655, 0.5689, 0.5529], ["Ti", 0.6597, 0.3706, 0.6739], ["O", 0.3219, 0.961, 0.8732], ["O", 0.2913, 0.4551, 0.5943], ["Zn", 0.7375, 0.4543, 0.9014], ["O", 0.5012, 0.0328, 0.4709], ["Zn", 0.7801, 0.2258, 0.5185], ["O", 0.4258, 0.6163, 0.8629], ["O", 0.8638, 0.3763, 0.8662], ["O", 0.3242, 0.5752, 0.7386], ["O", 0.9765, 0.639, 0.6416], ["O", 0.7229, 0.304, 0.7278], ["O", 0.4017, 0.9989, 0.5484], ["O", 0.3086, 0.9456, 0.6383], ["Zn", 0.9868, 0.7373, 0.5875], ["O", 0.7883, 0.4725, 0.9561], ["O", 0.9853, 0.2984, 0.9548], ["O", 0.5779, 0.3947, 0.8835], ["O", 0.7066, 0.2281, 0.4673], ["Zn", 0.8651, 0.6945, 0.8869], ["Ti", 0.0207, 0.0359, 0.6688], ["Zn", 0.1545, 0.297, 0.7115], ["O", 0.3735, 0.3845, 0.9869], ["Ti", 0.0315, 0.7394, 0.7957], ["O", 0.6631, 0.8087, 0.5286], ["O", 0.2387, 0.6197, 0.6612], ["O", 0.3574, 0.3701, 0.8617], ["Ti", 0.8943, 0.3531, 0.7577], ["O", 0.8718, 0.8593, 0.4443], ["O", 0.6779, 0.9935, 0.7336], ["O", 0.8414, 0.7664, 0.7026]]}, "structure_after_r2scan": {"lattice_angstrom": [[10.88, 0.0, 0.0], [0.0, 10.88, 0.0], [0.0, 0.0, 32.101]], "sites_fractional": [["Si", 0.974, 0.9714, 0.4291], ["Si", 0.2772, 0.2611, 0.4247], ["Si", 0.9755, 0.4727, 0.4168], ["Si", 0.2642, 0.7715, 0.4247], ["Si", 0.4714, 0.9809, 0.4228], ["Si", 0.7672, 0.2714, 0.4238], ["Si", 0.4854, 0.4691, 0.4268], ["Si", 0.7737, 0.7576, 0.4213], ["Si", 0.1282, 0.3642, 0.3823], ["Si", 0.3765, 0.1246, 0.3795], ["Si", 0.1179, 0.8729, 0.3834], ["Si", 0.3772, 0.6219, 0.3868], ["Si", 0.6249, 0.3733, 0.3813], ["Si", 0.8713, 0.1175, 0.3853], ["Si", 0.6234, 0.8718, 0.3844], ["Si", 0.8757, 0.6219, 0.3771], ["Si", 0.9982, 0.2421, 0.3403], ["Si", 0.2448, 0.9985, 0.3396], ["Si", 0.0019, 0.7504, 0.3378], ["Si", 0.2507, 0.4997, 0.341], ["Si", 0.5016, 0.2496, 0.3381], ["Si", 0.7467, 0.9985, 0.3403], ["Si", 0.4992, 0.7456, 0.3408], ["Si", 0.7451, 0.4986, 0.3376], ["Si", 0.125, 0.125, 0.2966], ["Si", 0.375, 0.375, 0.2966], ["Si", 0.125, 0.625, 0.2966], ["Si", 0.375, 0.875, 0.2966], ["Si", 0.625, 0.125, 0.2966], ["Si", 0.875, 0.375, 0.2966], ["Si", 0.625, 0.625, 0.2966], ["Si", 0.875, 0.875, 0.2966], ["Si", 0.0, 0.0, 0.2542], ["Si", 0.25, 0.25, 0.2542], ["Si", 0.0, 0.5, 0.2542], ["Si", 0.25, 0.75, 0.2542], ["Si", 0.5, 0.0, 0.2542], ["Si", 0.75, 0.25, 0.2542], ["Si", 0.5, 0.5, 0.2542], ["Si", 0.75, 0.75, 0.2542], ["Si", 0.125, 0.375, 0.2118], ["Si", 0.375, 0.125, 0.2118], ["Si", 0.125, 0.875, 0.2118], ["Si", 0.375, 0.625, 0.2118], ["Si", 0.625, 0.375, 0.2118], ["Si", 0.875, 0.125, 0.2118], ["Si", 0.625, 0.875, 0.2118], ["Si", 0.875, 0.625, 0.2118], ["Si", 0.0, 0.25, 0.1695], ["Si", 0.25, 0.0, 0.1695], ["Si", 0.0, 0.75, 0.1695], ["Si", 0.25, 0.5, 0.1695], ["Si", 0.5, 0.25, 0.1695], ["Si", 0.75, 0.0, 0.1695], ["Si", 0.5, 0.75, 0.1695], ["Si", 0.75, 0.5, 0.1695], ["Si", 0.125, 0.125, 0.1271], ["Si", 0.375, 0.375, 0.1271], ["Si", 0.125, 0.625, 0.1271], ["Si", 0.375, 0.875, 0.1271], ["Si", 0.625, 0.125, 0.1271], ["Si", 0.875, 0.375, 0.1271], ["Si", 0.625, 0.625, 0.1271], ["Si", 0.875, 0.875, 0.1271], ["Si", 0.9935, 0.0103, 0.0863], ["Si", 0.2513, 0.2497, 0.0847], ["Si", 0.9991, 0.4993, 0.0849], ["Si", 0.2551, 0.7484, 0.085], ["Si", 0.5035, 0.9985, 0.0818], ["Si", 0.7482, 0.2513, 0.083], ["Si", 0.4966, 0.5047, 0.0832], ["Si", 0.7458, 0.7518, 0.0841], ["Si", 0.1271, 0.3782, 0.0427], ["Si", 0.3774, 0.1267, 0.0405], ["Si", 0.1282, 0.8844, 0.0505], ["Si", 0.3759, 0.6333, 0.0367], ["Si", 0.6235, 0.3796, 0.0414], ["Si", 0.8748, 0.1315, 0.0386], ["Si", 0.631, 0.8771, 0.0359], ["Si", 0.8688, 0.6202, 0.0439], ["Si", 0.0278, 0.2368, 0.9988], ["Si", 0.2247, 0.018, 0.004], ["Si", 0.9916, 0.7682, 0.0138], ["Si", 0.2638, 0.4848, 0.9986], ["Si", 0.476, 0.28, 0.0], ["Si", 0.7902, 0.9757, 0.9953], ["Si", 0.5309, 0.728, 0.9929], ["Si", 0.7329, 0.5157, 0.9977], ["Zn", 0.5676, 0.3977, 0.5276], ["O", 0.1575, 0.0831, 0.8033], ["O", 0.9013, 0.8684, 0.9902], ["Zn", 0.566, 0.7052, 0.8897], ["Zn", 0.8458, 0.7871, 0.5082], ["Zn", 0.4065, 0.2036, 0.7651], ["O", 0.4902, 0.8277, 0.7317], ["Zn", 0.9291, 0.9482, 0.9229], ["Ti", 0.4544, 0.2511, 0.9024], ["O", 0.5664, 0.9419, 0.6549], ["Zn", 0.7126, 0.8666, 0.5846], ["Ti", 0.8119, 0.8605, 0.7443], ["O", 0.9329, 0.6327, 0.8258], ["O", 0.5711, 0.5449, 0.7966], ["Zn", 0.7996, 0.6629, 0.6574], ["O", 0.0983, 0.8684, 0.6608], ["Zn", 0.2404, 0.8147, 0.6192], ["O", 0.9077, 0.1934, 0.7714], ["Ti", 0.2552, 0.9485, 0.7987], ["O", 0.011, 0.5456, 0.898], ["Zn", 0.1957, 0.0641, 0.91], ["O", 0.172, 0.6901, 0.5867], ["Ti", 0.9954, 0.45, 0.8496], ["Zn", 0.0389, 0.2514, 0.5893], ["O", 0.4594, 0.1452, 0.613], ["Ti", 0.1103, 0.6178, 0.4979], ["Ti", 0.545, 0.9668, 0.7073], ["O", 0.1082, 0.333, 0.8669], ["O", 0.6759, 0.2841, 0.5588], ["O", 0.372, 0.781, 0.8042], ["O", 0.7867, 0.4616, 0.7774], ["Zn", 0.0451, 0.7192, 0.6904], ["Zn", 0.4144, 0.2368, 0.6598], ["O", 0.4374, 0.111, 0.7107], ["O", 0.6452, 0.0305, 0.5852], ["Ti", 0.6285, 0.193, 0.6042], ["O", 0.4215, 0.3003, 0.5262], ["O", 0.0563, 0.4111, 0.6119], ["Ti", 0.5394, 0.6571, 0.6023], ["Zn", 0.1924, 0.4922, 0.7689], ["O", 0.1559, 0.8225, 0.8245], ["O", 0.9235, 0.0166, 0.7104], ["O", 0.6322, 0.6213, 0.9828], ["O", 0.779, 0.4833, 0.6603], ["O", 0.6891, 0.7184, 0.6169], ["O", 0.1555, 0.1212, 0.6923], ["Ti", 0.2773, 0.3611, 0.5452], ["O", 0.4575, 0.7938, 0.5902], ["O", 0.1942, 0.4883, 0.5208], ["Zn", 0.9552, 0.455, 0.6584], ["O", 0.3772, 0.3685, 0.4371], ["O", 0.02, 0.0234, 0.4731], ["O", 0.0307, 0.5428, 0.4572], ["O", 0.4676, 0.739, 0.4872], ["Zn", 0.7505, 0.6106, 0.8107], ["O", 0.5544, 0.3408, 0.6338], ["Zn", 0.9257, 0.0304, 0.57], ["Ti", 0.6227, 0.4145, 0.7611], ["O", 0.9513, 0.8739, 0.7794], ["Ti", 0.1016, 0.6599, 0.9273], ["O", 0.9863, 0.7841, 0.9095], ["Zn", 0.7884, 0.1359, 0.7098], ["Zn", 0.331, 0.7472, 0.7429], ["O", 0.2047, 0.51, 0.9515], ["O", 0.2042, 0.7279, 0.4692], ["O", 0.1848, 0.5834, 0.8226], ["O", 0.0018, 0.3657, 0.7082], ["O", 0.254, 0.3083, 0.7669], ["O", 0.5512, 0.4993, 0.4723], ["Ti", 0.4731, 0.9884, 0.8507], ["O", 0.0262, 0.0702, 0.896], ["O", 0.0887, 0.6671, 0.7467], ["O", 0.8765, 0.3725, 0.4351], ["O", 0.4097, 0.0401, 0.7992], ["O", 0.7205, 0.7638, 0.7786], ["O", 0.246, 0.1932, 0.4693], ["Zn", 0.3989, 0.1348, 0.5036], ["O", 0.5295, 0.3119, 0.7913], ["O", 0.5268, 0.1225, 0.8778], ["O", 0.4938, 0.7666, 0.9438], ["O", 0.5263, 0.2395, 0.954], ["O", 0.1224, 0.1209, 0.9906], ["O", 0.7321, 0.6803, 0.4627], ["Ti", 0.2874, 0.6903, 0.8454], ["O", 0.1783, 0.2289, 0.5515], ["O", 0.2939, 0.2146, 0.9163], ["O", 0.3112, 0.3541, 0.6833], ["O", 0.3561, 0.888, 0.4326], ["Ti", 0.4828, 0.4443, 0.8393], ["O", 0.2416, 0.9074, 0.7438], ["O", 0.7794, 0.0125, 0.9467], ["O", 0.4683, 0.5947, 0.6489], ["O", 0.7153, 0.6161, 0.8744], ["Zn", 0.0967, 0.1523, 0.5016], ["O", 0.995, 0.1016, 0.6208], ["Zn", 0.2048, 0.2598, 0.823], ["O", 0.2555, 0.9605, 0.958], ["O", 0.9793, 0.6816, 0.5266], ["Ti", 0.1765, 0.5359, 0.6133], ["O", 0.5676, 0.8508, 0.8515], ["Zn", 0.0044, 0.0501, 0.7734], ["Zn", 0.5146, 0.8978, 0.5113], ["Ti", 0.3744, 0.5104, 0.6873], ["Ti", 0.5937, 0.6569, 0.5], ["O", 0.9401, 0.1799, 0.5408], ["Ti", 0.4622, 0.9759, 0.6013], ["Zn", 0.5488, 0.7756, 0.7914], ["O", 0.5484, 0.4421, 0.7101], ["Zn", 0.2892, 0.0046, 0.6942], ["Zn", 0.1758, 0.3498, 0.9255], ["O", 0.8895, 0.8672, 0.5709], ["O", 0.2398, 0.7225, 0.901], ["Zn", 0.9561, 0.2292, 0.8983], ["Zn", 0.3455, 0.8451, 0.9278], ["O", 0.0847, 0.7006, 0.981], ["O", 0.0295, 0.4166, 0.7915], ["O", 0.7329, 0.205, 0.6515], ["O", 0.5689, 0.5672, 0.5525], ["Ti", 0.6717, 0.365, 0.6727], ["O", 0.3261, 0.9535, 0.8739], ["O", 0.3031, 0.4418, 0.5949], ["Zn", 0.7323, 0.4428, 0.9017], ["O", 0.5101, 0.0324, 0.4691], ["Zn", 0.79, 0.2216, 0.5168], ["O", 0.4275, 0.5996, 0.8616], ["O", 0.8643, 0.3613, 0.8675], ["O", 0.3323, 0.5726, 0.7383], ["O", 0.9769, 0.6355, 0.6404], ["O", 0.7316, 0.3006, 0.7262], ["O", 0.4129, 0.0012, 0.5468], ["O", 0.3244, 0.9528, 0.6374], ["Zn", 0.9897, 0.7253, 0.5864], ["O", 0.7885, 0.4572, 0.9562], ["O", 0.0154, 0.2949, 0.9519], ["O", 0.5699, 0.3868, 0.883], ["O", 0.7057, 0.2348, 0.468], ["Zn", 0.8707, 0.6806, 0.8861], ["Ti", 0.0385, 0.0236, 0.6688], ["Zn", 0.166, 0.2877, 0.7134], ["O", 0.3701, 0.3819, 0.9874], ["Ti", 0.0407, 0.7304, 0.7959], ["O", 0.6724, 0.8063, 0.5277], ["O", 0.2228, 0.5814, 0.6648], ["O", 0.3616, 0.3372, 0.85], ["Ti", 0.9078, 0.3503, 0.7569], ["O", 0.8732, 0.858, 0.4443], ["O", 0.6965, 0.9908, 0.7332], ["O", 0.8545, 0.7589, 0.704]]}, "definitions": "The barrier for holes is the channel's valence edge less the insulator's, and that for electrons is the insulator's conduction edge less the channel's. By our own rule, the glass's valence edge passes over one filled level for every 20 anions, which in oxides usually puts it 0.2 to 0.7 eV under the highest, and with nitrogen can put it further. Its conduction edge passes over up to as many empty levels that are spread over fewer than ten atoms.", "run_times": ["r²SCAN and HSE06 on the channel's crystal in our DFT code (8 atoms): 26 s on 16 vCPUs (Intel Xeon).", "melt, quench and vibrations of the glass with PET-MAD, 6 runs (120 atoms): 2,623 to 2,769 s each on 4 vCPUs (AMD EPYC).", "r²SCAN relaxation of the glass in our DFT code, 6 runs (120 atoms): 228 to 1,535 s each on 16 vCPUs (AMD EPYC, Intel Xeon).", "levels of the glass in our DFT code, once with HSE06 and twice with dielectric-dependent PBE0, 6 runs (120 atoms): 412 to 1,030 s each on 16 vCPUs (AMD EPYC, Intel Xeon).", "melt and quench of the insulator on the channel with PET-MAD, 10 runs (236 atoms): 575 to 1,699 s each on 16 vCPUs (AMD EPYC, Intel Xeon).", "r²SCAN relaxation of the stack in our DFT code, 10 runs (236 atoms): 108 to 435 s each on 16 vCPUs (AMD EPYC, Intel Xeon)."]}